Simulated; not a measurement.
{"formula": "CrMnPd4Ga2", "space_group": "P4/mmm", "property": "orbital make-up of the electronic states", "method": {"name": "r²SCAN, with Löwdin's projections of the states", "program": "our DFT code", "known_error": "In our tests on 61 crystals, our DFT code and VASP agreed within 0.05 eV on a centre and 1 point on a share nine times in ten, but another choice of orbitals often changes a share by 10 to 60% of itself, and typically moves a centre by 0.1 eV, or by 0.3 for an early metal's d and 0.7 for a metal's p."}, "notes": ["Our DFT code projects the states on free atoms' orbitals, made orthogonal by Löwdin's method, and our own script averages over energy, so counts and shares are approximate.", "A shell's centre is the mean energy of the middle 80% of its filled states, over all its element's atoms, and its marks are the means around their 10% and 90% points. Its count includes its share of the bonds, so a formally empty shell has one too.", "Energies are from the Fermi level, and states are counted down to −12 eV, or −17 for Cr 3d, Ga 4s and Ga 4p. A shell may have gaps between its marks, so its centre is a mean and needn't be a level. Weight in a distant band can pull a mark far out, and the centre too.", "Densities of states are of both spins, and are converged to about 5%, except beside narrow peaks and in dips. Those at the Fermi level are averaged over about 0.1 eV, so beside a steep edge they take in its tail.", "The rest of the states lies in shells that aren't named, such as most elements' outer s, or in no orbital, as between the atoms. Most metals' empty p shells aren't projected on, so their neighbours' counts and shares take in part of that weight.", "The remaining notes are on the crystal's structure and ground state.", "r²SCAN puts the magnetic metals Cr, Fe and Co too low in energy beside many of their compounds, so one that has been made can seem unstable, most of all where that element is among its competing phases.", "r²SCAN can give a metal moments that are too large, or that the real one lacks, and can choose the wrong order."], "caution": "The crystal's structure or ground state is in some doubt; see the notes after the results.", "structure": {"cell": {"a": 4.045, "c": 7.129}, "sites": [["Cr", "1a", 0, 0, 0], ["Mn", "1d", 0.5, 0.5, 0.5], ["Pd", "4i", 0, 0.5, 0.2534], ["Ga", "1b", 0, 0, 0.5], ["Ga", "1c", 0.5, 0.5, 0]], "relaxed_in": "r²SCAN", "starting_structure": "a calculated one from the Open Quantum Materials Database"}, "values": {"filled_shells": {"Cr 3d": {"electrons_per_atom": 4.9, "centre_eV": -2.02, "lower_mark_eV": -4.8, "upper_mark_eV": -0.8}, "Mn 3d": {"electrons_per_atom": 5.4, "centre_eV": -3.65, "lower_mark_eV": -5.4, "upper_mark_eV": -1.9}, "Pd 4d": {"electrons_per_atom": 9.3, "centre_eV": -3.83, "lower_mark_eV": -5.5, "upper_mark_eV": -2.1}, "Ga 4s": {"electrons_per_atom": 1.2, "centre_eV": -7.34, "lower_mark_eV": -9.2, "upper_mark_eV": -2.0}, "Ga 4p": {"electrons_per_atom": 2.4, "centre_eV": -3.94, "lower_mark_eV": -6.3, "upper_mark_eV": -0.8}}, "states_at_the_fermi_level_per_eV_per_atom": 0.35, "mean_states_per_eV_per_atom_in_ranges_from_the_fermi_level": {"−1.5 to 0 eV": 0.46, "−0.3 to 0 eV": 0.25, "0 to 0.3 eV": 0.52, "0 to 1.5 eV": 0.54}, "shares_at_the_fermi_level_percent": {"Pd 4d": 34, "Ga 4p": 33, "Cr 3d": 10, "Mn 3d": 7, "Ga 4s": 3, "the rest": 13}, "states_at_the_fermi_level_per_eV_per_atom_of_its_element": {"Cr 3d": 0.27, "Mn 3d": 0.19, "Pd 4d": 0.24, "Ga 4s": 0.038, "Ga 4p": 0.46}}, "ground_state": {"method": "r²SCAN", "program": "our DFT code", "energy_above_hull_meV_per_atom": 25, "magnetic_order": "ferrimagnetic"}, "notes_on_the_results": {"notes": ["Within 1.5 eV of the Fermi level the density of states, per eV and atom and averaged over about 0.1 eV, is highest (0.77) at −1.45 eV. Within 1.5 eV of the Fermi level it is lowest (0.21) at −0.30 eV.", "The remaining notes are on the crystal's structure and ground state.", "The crystal's relaxation moved far from the starting structure."]}, "run_times": {"this_property": ["Our DFT code, r²SCAN single point with density of states (8 atoms, 405 k-points, 2,304-point k-mesh for the density of states, spin-polarised): 47 s on 16 vCPUs (Intel Xeon)."]}}